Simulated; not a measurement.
{"formula": "La3Mo2O10", "space_group": "P1", "property": "infrared spectrum", "method": {"name": "r²SCAN+U (U = 2.7 eV on Mo), from the harmonic vibrations at Γ and the Born charges, with those charges from Berry phases, and with the electronic permittivity in HSE06", "program": "dft", "known_error": "In our tests of r²SCAN on 200 measured infrared and Raman lines of 41 crystals, half of the frequencies were within 1.6% and nine in ten within 7%, soft ones worst, but no intensity was compared with a measurement; none of those tests was on a magnet."}, "notes": ["In our tests HSE06's electronic permittivity was 5% below the measured one in MnO, and 7 to 25% below PBEsol+U's in four oxides.", "By symmetry, the optical modes are 42A, seen in both Raman and infrared spectra.", "Only a few kinds of bond are examined in naming a mode's motion, so it may also stretch others.", "The lines are at their harmonic, transverse frequencies. Stability away from Γ wasn't calculated. Intensities are areas, averaged over directions and for a mole of the formula as it's written. A relative one has the largest as 100. Only the main shares of the kinetic energy are given.", "The remaining notes are on the crystal's structure and ground state.", "The gap in r²SCAN+U may be too narrow, but a U on Mo or W can also open a gap in a crystal that is really a metal.", "r²SCAN+U can choose the wrong magnetic order, or give one to a crystal that really has none.", "A U can give moments to a compound with one d electron that really has none, as it does the metal SrVO₃, and VO₂, whose ions really pair."], "caution": "Some of these results are doubtful; see the notes after them.", "values": {"infrared_active_lines": 42, "strongest_line_cm-1": 649, "its_intensity_km_per_mol": 1533, "total_intensity_km_per_mol": 16924, "highest_polar_longitudinal_frequency_cm-1": 856, "lines": [{"frequency_cm-1": 87, "symmetry": "A", "relative_intensity": 7, "raman_active": true, "kinetic_energy": "La 90%"}, {"frequency_cm-1": 94, "symmetry": "A", "relative_intensity": 9, "raman_active": true, "kinetic_energy": "La 66%, Mo 21%"}, {"frequency_cm-1": 107, "symmetry": "A", "relative_intensity": 4, "raman_active": true, "kinetic_energy": "La 85%"}, {"frequency_cm-1": 114, "symmetry": "A", "relative_intensity": 1, "raman_active": true, "kinetic_energy": "La 63%, Mo 22%"}, {"frequency_cm-1": 117, "symmetry": "A", "relative_intensity": 13, "raman_active": true, "kinetic_energy": "La 53%, O 32%, Mo 15%"}, {"frequency_cm-1": 129, "symmetry": "A", "relative_intensity": 13, "raman_active": true, "kinetic_energy": "Mo 50%, O 31%, La 19%"}, {"frequency_cm-1": 134, "symmetry": "A", "relative_intensity": 17, "raman_active": true, "kinetic_energy": "La 39%, O 35%, Mo 26%"}, {"frequency_cm-1": 146, "symmetry": "A", "relative_intensity": 21, "raman_active": true, "kinetic_energy": "La 50%, O 30%, Mo 21%"}, {"frequency_cm-1": 152, "symmetry": "A", "relative_intensity": 83, "raman_active": true, "kinetic_energy": "O 49%, La 36%, Mo 15%"}, {"frequency_cm-1": 169, "symmetry": "A", "relative_intensity": 0, "raman_active": true, "kinetic_energy": "La 43%, O 41%, Mo 16%"}, {"frequency_cm-1": 175, "symmetry": "A", "relative_intensity": 22, "raman_active": true, "kinetic_energy": "O 51%, La 36%"}, {"frequency_cm-1": 180, "symmetry": "A", "relative_intensity": 1, "raman_active": true, "kinetic_energy": "Mo 38%, O 34%, La 28%"}, {"frequency_cm-1": 197, "symmetry": "A", "relative_intensity": 5, "raman_active": true, "kinetic_energy": "O 79%"}, {"frequency_cm-1": 203, "symmetry": "A", "relative_intensity": 15, "raman_active": true, "kinetic_energy": "O 47%, La 42%"}, {"frequency_cm-1": 219, "symmetry": "A", "relative_intensity": 16, "raman_active": true, "kinetic_energy": "O 47%, La 29%, Mo 24%"}, {"frequency_cm-1": 227, "symmetry": "A", "relative_intensity": 9, "raman_active": true, "kinetic_energy": "O 81%"}, {"frequency_cm-1": 233, "symmetry": "A", "relative_intensity": 8, "raman_active": true, "kinetic_energy": "O 97%"}, {"frequency_cm-1": 249, "symmetry": "A", "relative_intensity": 2, "raman_active": true, "kinetic_energy": "O 75%"}, {"frequency_cm-1": 273, "symmetry": "A", "relative_intensity": 20, "raman_active": true, "kinetic_energy": "O 90%"}, {"frequency_cm-1": 277, "symmetry": "A", "relative_intensity": 27, "raman_active": true, "kinetic_energy": "O 87%"}, {"frequency_cm-1": 287, "symmetry": "A", "relative_intensity": 6, "raman_active": true, "kinetic_energy": "O 93%"}, {"frequency_cm-1": 300, "symmetry": "A", "relative_intensity": 42, "raman_active": true, "kinetic_energy": "O 78%, Mo 21%"}, {"frequency_cm-1": 306, "symmetry": "A", "relative_intensity": 28, "raman_active": true, "kinetic_energy": "O 91%"}, {"frequency_cm-1": 316, "symmetry": "A", "relative_intensity": 51, "raman_active": true, "kinetic_energy": "O 96%"}, {"frequency_cm-1": 341, "symmetry": "A", "relative_intensity": 29, "raman_active": true, "kinetic_energy": "O 88%"}, {"frequency_cm-1": 348, "symmetry": "A", "relative_intensity": 36, "raman_active": true, "kinetic_energy": "O 87%"}, {"frequency_cm-1": 363, "symmetry": "A", "relative_intensity": 4, "raman_active": true, "kinetic_energy": "O 93%"}, {"frequency_cm-1": 385, "symmetry": "A", "relative_intensity": 18, "raman_active": true, "kinetic_energy": "O 90%"}, {"frequency_cm-1": 413, "symmetry": "A", "relative_intensity": 61, "raman_active": true, "kinetic_energy": "O 92%"}, {"frequency_cm-1": 435, "symmetry": "A", "relative_intensity": 2, "raman_active": true, "kinetic_energy": "O 94%"}, {"frequency_cm-1": 452, "symmetry": "A", "relative_intensity": 11, "raman_active": true, "kinetic_energy": "O 95%"}, {"frequency_cm-1": 482, "symmetry": "A", "relative_intensity": 14, "raman_active": true, "kinetic_energy": "O 96%"}, {"frequency_cm-1": 510, "symmetry": "A", "relative_intensity": 83, "raman_active": true, "kinetic_energy": "O 93%"}, {"frequency_cm-1": 514, "symmetry": "A", "relative_intensity": 12, "raman_active": true, "kinetic_energy": "O 95%"}, {"frequency_cm-1": 538, "symmetry": "A", "relative_intensity": 38, "raman_active": true, "kinetic_energy": "O 93%", "motion": "stretches Mo–O"}, {"frequency_cm-1": 560, "symmetry": "A", "relative_intensity": 80, "raman_active": true, "kinetic_energy": "O 92%", "motion": "stretches Mo–O"}, {"frequency_cm-1": 649, "symmetry": "A", "relative_intensity": 100, "raman_active": true, "kinetic_energy": "O 85%", "motion": "stretches Mo–O"}, {"frequency_cm-1": 662, "symmetry": "A", "relative_intensity": 25, "raman_active": true, "kinetic_energy": "O 82%, Mo 18%", "motion": "stretches Mo–O"}, {"frequency_cm-1": 690, "symmetry": "A", "relative_intensity": 50, "raman_active": true, "kinetic_energy": "O 83%, Mo 17%", "motion": "stretches Mo–O"}, {"frequency_cm-1": 748, "symmetry": "A", "relative_intensity": 85, "raman_active": true, "kinetic_energy": "O 86%", "motion": "stretches Mo–O"}, {"frequency_cm-1": 760, "symmetry": "A", "relative_intensity": 22, "raman_active": true, "kinetic_energy": "O 97%", "motion": "stretches Mo–O"}, {"frequency_cm-1": 838, "symmetry": "A", "relative_intensity": 14, "raman_active": true, "kinetic_energy": "O 97%", "motion": "stretches Mo–O"}]}, "structure": {"cell": {"a": 5.535, "b": 6.473, "c": 7.043, "alpha": 83.47, "beta": 67.57, "gamma": 67.51}, "sites": [["La", "1a", 0, 0, 0], ["La", "1a", 0.241, 0.4242, 0.2129], ["La", "1a", 0.6198, 0.2162, 0.5927], ["Mo", "1a", 0.439, 0.853, 0.3789], ["Mo", "1a", 0.8017, 0.568, 0.8275], ["O", "1a", 0.106, 0.378, 0.8888], ["O", "1a", 0.1173, 0.0573, 0.3198], ["O", "1a", 0.3616, 0.951, 0.6387], ["O", "1a", 0.3872, 0.5741, 0.4346], ["O", "1a", 0.4366, 0.7033, 0.011], ["O", "1a", 0.5784, 0.1289, 0.2955], ["O", "1a", 0.6661, 0.2959, 0.901], ["O", "1a", 0.8083, 0.7141, 0.1943], ["O", "1a", 0.8521, 0.4982, 0.5742], ["O", "1a", 0.8555, 0.8284, 0.7761]], "relaxed_in": "r²SCAN+U (U = 2.7 eV on Mo)", "starting_structure": "a calculated one from the Alexandria database"}, "ground_state": {"method": "r²SCAN+U", "program": "dft", "energy_above_hull_meV_per_atom": 47, "magnetic_order": "ferromagnetic", "kind_of_order_is_decided_in_this_method": false}, "notes_on_the_results": {"notes": ["The second strongest line, at 748 cm⁻¹, is 85% as strong as the strongest, so a small error could make them change places.", "The Born charges, as means over directions and each element's atoms, are 4.50 for La, 5.65 for Mo and −2.48 for O. A line's dipole needn't follow from the mean Born charges, since their principal values run from 3.72 to 5.46 for La, from 4.57 to 6.87 for Mo and from −4.59 to −0.89 for O.", "The remaining notes are on the crystal's structure and ground state.", "Learned potentials relaxed some other structures of this formula and put them higher, and DFT didn't calculate them, so one may still be lower.", "The magnetic order is undecided, since the lowest states are too close to rank with confidence.", "The gap depends on the order: in r²SCAN+U and on the same k-points, another state, with opposed spins and no net moment, has a gap that is 0.07 eV wider."]}, "run_times": {"this_property": ["r²SCAN+U finite-difference Γ-point phonons with their ground state (15 atoms, 120 k-points, spin-polarised): 48 min on 16 vCPUs (AMD EPYC).", "r²SCAN+U single point with Berry-phase polarisation, 91 runs (15 atoms, 252 k-points, spin-polarised): 1.9 to 5.3 min each on 16 vCPUs, summing to 4.4 h.", "HSE06 single point (15 atoms, 48 k-points, spin-polarised): 6.4 min on 16 vCPUs (AMD EPYC).", "HSE06 DFPT permittivity and Born charges with their ground state (15 atoms, 48 k-points, 144-point k-mesh for the field's response in a reduced basis, 12-point k-mesh for the exact exchange in that response, spin-polarised): 70 min on 32 vCPUs (AMD EPYC).", "Together these used 122 vCPU-hours."]}}